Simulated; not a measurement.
{"formula": "La5Sn3Cl", "space_group": "P6_3/mcm", "property": "optical response and colour of a metal", "method": {"name": "r²SCAN", "program": "dft", "known_error": "In our tests on 21 metals, its reflectance near 633 nm missed the measured one by 4 percentage points in the median, but by 19 to 28 in copper, TiN and AuAl₂, and in an earlier test by 38 in VN."}, "notes": ["The spectrum is that of independent particles, without local fields or spin–orbit coupling. The free electrons' damping isn't calculated, but taken as 0.1 eV. The transitions between bands are smeared by 0.1 eV, and their lifetimes, which would smooth peaks and dips, are left out.", "A reflectance is a flat surface's at normal incidence, and the colour is that of its mirror reflection in daylight. They and ε are means over polarisations. The film is free-standing and has that mean ε, and the sunlight is AM1.5G. The sphere is far smaller than the wavelength, and a value for a range is a mean over photon energy. The dip is the lowest clear local minimum from 390 to 750 nm, and its place is only rough.", "These are the figures of the magnetic order that is given, and can change much with that order. The plasma energy and colour can be far off if the moments are false. r²SCAN misplaces the f levels of La, so the transitions from or to them are unreliable.", "The lowest plasmon is taken as the first energy at which ε₁ rises through zero with an ε₂ under 2, or under 5 if that zero is sharp. The strongest peak of energy loss can lie far higher. Over 8 eV ε₁ often grazes zero, so the plasmon can be many eV wide, and another zero could have counted. Its energy hasn't been tested against measurement.", "The remaining notes are on the crystal's structure and ground state.", "r²SCAN can give a metal moments that are too large, or that the real one lacks, and can choose the wrong order."], "values": {"unscreened_plasma_energy_of_free_electrons_eV": 1.46, "least_unscreened_plasma_energy_over_polarisations_eV": 1.07, "polarisation_of_plasmon_and_onset": "along c", "lowest_plasmon_eV": 8.02, "interband_onset_eV": null, "reflectance_percent": {"450 nm": 41, "550 nm": 47, "633 nm": 43, "650 nm": 43}, "permittivity_at_633_nm": {"ε1": 6.6, "ε2": 14}, "dip_in_reflectance": {"wavelength_nm": 630, "reflectance_percent": 43}, "interband_ε2": {"0.5 eV": 21, "0.75 eV": 18, "1 eV": 23, "1.25 eV": 18, "1.5 eV": 16, "2 eV": 14, "3 eV": 10, "5 eV": 9.3}, "colour_CIELAB": {"L*": 73, "a*": -5, "b*": 4, "C*": 6}, "sunlight_absorbed_by_an_opaque_piece_percent": 55, "daylight_through_a_10_nm_film_percent": 29, "width_of_hyperbolic_range_eV": 0.0, "absorption_of_a_small_sphere_in_water_um2_per_um3": {"400 to 700 nm": 17, "700 to 1350 nm": 5.8}, "mean_interband_ε2_from_800_to_2500_nm": 19}, "structure": {"cell": {"a": 9.655, "c": 6.976}, "sites": [["La", "4d", "1/3", "2/3", 0], ["La", "6g", 0.2635, 0, 0.25], ["Sn", "6g", 0.6128, 0, 0.25], ["Cl", "2b", 0, 0, 0]], "relaxed_in": "r²SCAN", "starting_structure": "a measured one from the Crystallography Open Database"}, "ground_state": {"method": "r²SCAN", "program": "dft", "energy_above_hull_meV_per_atom": 0, "magnetic_order": "ferromagnetic"}, "notes_on_the_results": {"notes": ["The free electrons' plasma energy is 1.46 eV (1.1 across c and 2.0 along c). The plasmon is given for light polarised along c, where the crystal conducts best. That polarisation's ε₁ first rises through zero at 0.49 eV, but with an ε₂ of 25 that is too damped to count as a plasmon. The lowest zero that is sharp, or has little loss, is the plasmon at 8.02 eV.", "Up to 8 eV, the mean ε₂ of the transitions between bands has local peaks of 23 at 1.0 eV and 11 at 4.2 eV. For light polarised along c, the ε₂ of the transitions between bands is already over 1 at 0.3 eV, the lowest energy that is looked at, so no onset is given. A clear window, in which it stays under 1 just above the plasmon, is looked for only where the plasmon lies under 5 eV.", "The absorption of a small sphere of it in water has no strong, clear peak between 0.5 and 5 eV, but rises to 54 μm² per μm³ by 5 eV. The sphere's plasmon needs ε₁ near −3.5 and a small ε₂.", "From 0.3 eV, the lowest energy that is looked at, to 0.48 eV, ε₁ is negative for one polarisation and positive for another, and that is the widest of several such stretches. But to count as hyperbolic it has to be larger in size than ε₂ in both, and no such range is 0.05 eV wide. Within that stretch it comes nearest at 0.36 eV, where ε is 10 + 27i across c and −12 + 34i along c."]}, "run_times": {"this_property": ["r²SCAN single point with independent-particle optics (18 atoms, 175 k-points, 271 empty bands, spin-polarised): 3.4 h on 16 vCPUs (AMD EPYC)."]}}